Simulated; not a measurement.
{"what": "Modifying a surface, as before an etch: added O, on Ge(111), with one Cl on each top Ge atom", "coverage": "27 O atoms in the cell, which is 21.7 per nm², or 3 for each (1×1) cell of the unreconstructed face", "series": "The coverage changes, through 1, 2, 3, 9, 18 and 27 in the cell.", "method": "Plane-wave PAW DFT in our DFT code, with a smooth cutoff centred on 570 eV, a Γ-centred 3×3 mesh, a dipole correction, and Gaussian smearing of 0.02 eV, extrapolated to zero. Slabs and gases were relaxed in r²SCAN+rVV10. RPBE, rev-vdW-DF2 and HSE06 are single points on the r²SCAN+rVV10 structures and lattice, and of those only rev-vdW-DF2 has dispersion. The cell keeps the untreated lattice, so a modified layer can be strained. Energies have no zero-point, thermal or spin–orbit terms, and none is a barrier. Each slab's energy had a search for lower electronic states, spin-polarised ones included (a lighter one in HSE06). Each gas is the lowest of a few shapes, in each functional's own lowest spin, which needn't be the measured ground state.", "starting_surface": "Cl₉Ge₅₄H₉, over 124.7 Å². The slab was cut from the bulk crystal, with 3 bilayers and an H-capped back. The lowest bilayer and its H are held.", "search": "Basin hopping with short anneals, on the learned potentials PET-MAD-XS and PET-MAD-S (1.6), which have no spin, tried 20,859 structures, with the added atoms on the surface, in its bonds and beneath it. From the lowest, 200 more were tried on another learned potential. The lowest structures at a neighbouring coverage (after a further search) were also tried here, first on a learned potential. The surface's own atoms could move, but none was added or lost. A structure didn't count if a molecule had come off, if two like added atoms had bonded, if one lay among the held atoms, or if it stood over 6 Å above the starting top. DFT calculated 20 of them and relaxed 10, with PET-MAD-S choosing the optimiser's steps. The lowest in this cell needn't be the real surface's form, nor one that it can reach.", "known_errors": "This kind's check against measurements passed for structures, and missed for energies and levels. In r²SCAN+rVV10, 25 bond lengths of adatoms on metals, Si and Ge were off by a mean 1.3% (0.03 Å), and the commonest site was right in all 30 layers, though for I on Ni(100) the lowest structure was a rebuilt one, and not the measured overlayer. It overbound H, O, Cl and I on metals by a mean 12% of the bond to the free atom (0.41 eV in 14 cases, against a mark of 8%), and by 28% in the four with a halogen. On those 14, rev-vdW-DF2 erred by 12% and RPBE by 5%. They take the lowest calculated coverage, which can be below the measured one. In r²SCAN+rVV10, eight changes of a work function, ionisation energy or electron affinity were off by a mean 38% (0.51 eV, against a mark of 25%), and 11 of 12 measured signs were right. The largest error was 87% (2.6 eV), for O on diamond, where the search found a rebuilt layer that the real surface needn't have. No binding energy was checked on a semiconductor. Against nine measured enthalpies of reactions among main-group gases, the bare electronic energies were off by a mean 2% (0.16 eV) in r²SCAN+rVV10, 8% in RPBE, 5% in rev-vdW-DF2 and 2% in HSE06. Against four of tungsten's fluorides, which also lack spin–orbit coupling, r²SCAN+rVV10 overbound by a mean 7% (0.9 eV). Removal energies haven't been checked against measurements, and aren't etch rates. They can jump by several eV between coverages, with how well the hole heals. Of about 1,600 whose remaining atoms another calculation also reached, a fifth were over 10% lower with the rest in its lowest known form. RPBE's removal energies can be far below the others'. In one test each on Si, TiN and HfO₂, relaxing the slabs in RPBE at its own volume raised them by 1, 5 and 19% (up to 0.65 eV), which closed under a fifth of that difference. A second search, twice as hard and from another seed, ended over 0.05 eV a cell above or below the first in 3 of 78 plain overlayers, and in 33 of 76 rebuilt layers. Those 33 differed by a median 3% of the mean reaction energy (0.04 eV), and four by over 10%. On the same structures and one k-point, VASP differed from our DFT code by a mean 0.7% in both 173 reaction energies (0.01 eV) and 100 removal energies (0.03 eV). Lower structures can still have been missed. A rebuilt layer's shift of levels depends on the structure that its search ended in, which all the methods share. In 76 such layers a second search moved it by a mean 22% (0.24 eV) in r²SCAN+rVV10, and by up to 2 eV, with a change of sign. It moved 78 plain overlayers' shifts by a mean 4%, and seven of those by 0.05 to 0.5 eV. ", "lowest_structure_in_r²SCAN+rVV10": "Back bonds broken in the cell: 28. Added atoms that lie beneath a neighbour: 15. Atoms other than H, N, O, S and halogens that lie over 1.2 Å from the starting places that they best match: 9 Ge (up to 6.8 Å; 7 lifted by over 1.5 Å, and at most 5.9). With so many moved, another matching of the atoms could give far fewer broken and new bonds.", "reaction_energies_eV (negative is downhill)": [{"reaction": "1/2 O₂(g) → O(surface)", "mean_from_the_starting_surface": {"r²SCAN+rVV10": -2.54, "RPBE": -2.05, "rev-vdW-DF2": -2.37, "HSE06": -2.38}, "methods_on_its_sign": "they agree", "mean_from_18_to_27_in_the_cell": {"r²SCAN+rVV10": -2.76, "RPBE": -2.28, "rev-vdW-DF2": -2.56, "HSE06": -2.64}}, {"reaction": "O(g) → O(surface)", "mean_from_the_starting_surface": {"r²SCAN+rVV10": -5.37, "RPBE": -4.94, "rev-vdW-DF2": -5.45, "HSE06": -5.09}, "methods_on_its_sign": "they agree"}, {"reaction": "H₂O(g) → O(surface) + H₂(g)", "mean_from_the_starting_surface": {"r²SCAN+rVV10": -0.06, "RPBE": 0.31, "rev-vdW-DF2": 0.05, "HSE06": 0.24}, "methods_on_its_sign": "they disagree"}], "taking_off_an_atom": {"about": "The energy to take one atom of the surface into the gas, alone or with ligands from within 5 Å. PET-MAD-S ranked up to 12 unlike atoms that have enough within that reach, mostly with only their own and the nearest others, and DFT relaxed what the easiest of those left behind. That had no further search, so each value is an upper bound on its reaction's energy in this cell. A lone atom was taken from a modified site. Bonds and moves are net changes, since a like atom can drop into the hole. Only these products were tried.", "from_this_surface": [{"leaves_as": "GeCl₂(g)", "its_unpaired_electrons_in_r²SCAN+rVV10": 0, "energy_eV": {"r²SCAN+rVV10": 5.37, "RPBE": 4.14, "rev-vdW-DF2": 4.6, "HSE06": 5.04}, "methods_on_the_sign": "they agree", "bonds_cut": {"Ge–O": 2}, "net_bonds_gained_by_the_rest": {"O–O": 1}, "its_ligands": "It had 2 of its 2 ligands already.", "atoms_tried": 2, "largest_move_of_the_rest_Å": 0.83}, {"leaves_as": "GeO(g)", "its_unpaired_electrons_in_r²SCAN+rVV10": 0, "energy_eV": {"r²SCAN+rVV10": 7.49, "RPBE": 5.73, "rev-vdW-DF2": 6.35, "HSE06": 7.15}, "methods_on_the_sign": "they agree", "bonds_cut": {"Ge–Cl": 1, "Ge–O": 3}, "net_bonds_gained_by_the_rest": {"Ge–O": 1, "Cl–O": 1}, "its_ligands": "It had 1 of its 1 ligand already.", "atoms_tried": 2, "largest_move_of_the_rest_Å": 1.61}], "from_the_starting_surface": [{"leaves_as": "GeCl(g)", "its_unpaired_electrons_in_r²SCAN+rVV10": 1, "energy_eV": {"r²SCAN+rVV10": 4.72, "RPBE": 2.79, "rev-vdW-DF2": 3.57, "HSE06": 4.5}, "methods_on_the_sign": "they agree", "bonds_cut": {"Ge–Ge": 3}, "its_ligands": "It had 1 of its 1 ligand already.", "atoms_tried": 1, "largest_move_of_the_rest_Å": 0.38, "doubts": ["Some of these results are doubtful; see the notes after them."], "notes_on_the_results": {"doubts": ["It has little or no gap in r²SCAN+rVV10, and the mesh was chosen for a slab with one."]}}]}, "the_modified_layer": {"about": "All in r²SCAN+rVV10, as means over each group. For the surface's own atoms, two numbers are the values before and after the modification. Bonds are judged by distance. A back bond joins two of the starting surface's atoms, other than H and terminal groups, and counts as broken once it's 25% longer or another atom has gone into it. ICOHP (more negative for a stronger covalent bond, and not a bond energy) and the bond order ICOBI come from our DFT code's own, still provisional projection, and compare only between bonds of the same elements. Bader's charges are left out where their basins are in doubt. Löwdin's depend on the projection, and show only trends.", "added_atoms": [{"atoms": "15 O, bonded to 2 Ge, with at least one of those over 0.6 Å above it", "height_over_those_Å": -0.1, "Bader_charge_e": -1.27, "Löwdin_charge_e": -0.75, "O–Ge": {"length_Å": 1.752, "range_Å": [1.71, 1.81], "ICOHP_eV": -7.78, "ICOBI": 0.77}}, {"atoms": "11 O, bonded to 2 Ge", "height_over_those_Å": 0.32, "Bader_charge_e": -1.28, "Löwdin_charge_e": -0.75, "O–Ge": {"length_Å": 1.764, "range_Å": [1.73, 1.8], "ICOHP_eV": -7.6, "ICOBI": 0.76}}, {"atoms": "1 O, bonded to 3 Ge", "height_over_those_Å": 0.3, "Bader_charge_e": -1.28, "Löwdin_charge_e": -0.68, "O–Ge": {"length_Å": 1.883, "ICOHP_eV": -5.51, "ICOBI": 0.57}}], "lowest_and_highest_added_atom_over_the_starting_top_Å": [-3.69, 3.06], "mean_distance_to_the_nearest_like_added_atom_Å": {"O": 2.72}, "the_surface's_atoms": [{"atoms": "1 Ge, bonded to 1 O of the added atoms", "rise_Å": -0.04, "Bader_charge_e": [-0.01, 0.64], "change_of_Löwdin_charge_e": 0.49, "back_bonds_an_atom": {"before": 4.0, "kept": 3.0, "broken": 1.0}, "kept_back_bonds": {"to": "Ge", "length_Å": [2.45, 2.457], "ICOHP_eV": [-5.23, -5.21], "ICOBI": [0.887, 0.854]}}, {"atoms": "1 Ge, bonded to 2 O of the added atoms", "rise_Å": -0.03, "Bader_charge_e": [-0.01, 1.24], "change_of_Löwdin_charge_e": 0.86, "back_bonds_an_atom": {"before": 4.0, "kept": 2.0, "broken": 2.0}, "kept_back_bonds": {"to": "Ge", "length_Å": [2.442, 2.467], "ICOHP_eV": [-5.26, -5.24], "ICOBI": [0.874, 0.788]}}, {"atoms": "3 lifted Ge, bonded to 2 O of the added atoms", "rise_Å": 3.55, "Bader_charge_e": [0.52, 2.26], "change_of_Löwdin_charge_e": 1.01, "back_bonds_an_atom": {"before": 3.0, "kept": 0.0, "broken": 3.0}}, {"atoms": "9 Ge, bonded to 3 O of the added atoms", "rise_Å": 0.19, "Bader_charge_e": [0.17, 1.95], "change_of_Löwdin_charge_e": 1.21, "back_bonds_an_atom": {"before": 3.7, "kept": 0.8, "broken": 2.9}, "kept_back_bonds": {"to": "Ge", "length_Å": [2.447, 2.429], "ICOHP_eV": [-5.25, -5.5], "ICOBI": [0.883, 0.818]}}, {"atoms": "1 lifted Ge, bonded to 3 O of the added atoms", "rise_Å": 4.26, "Bader_charge_e": [0.52, 2.4], "change_of_Löwdin_charge_e": 1.16, "back_bonds_an_atom": {"before": 3.0, "kept": 0.0, "broken": 3.0}}, {"atoms": "1 Ge, bonded to 4 O of the added atoms", "rise_Å": 0.71, "Bader_charge_e": [-0.01, 2.54], "change_of_Löwdin_charge_e": 1.64, "back_bonds_an_atom": {"before": 4.0, "kept": 0.0, "broken": 4.0}}, {"atoms": "3 lifted Ge, bonded to 4 O of the added atoms", "rise_Å": 2.37, "Bader_charge_e": [0.35, 2.54], "change_of_Löwdin_charge_e": 1.43, "back_bonds_an_atom": {"before": 3.3, "kept": 0.0, "broken": 3.3}}], "broken_back_bonds_in_the_cell": 28}, "levels_eV": {"about": "The edges are the highest filled and lowest empty levels on the mesh, from the vacuum over the top face. The whole slab's are often states of its untreated back, so the upper half's take only levels with a third or more of their weight above about the starting slab's middle, and can jump by 1 eV or more as a level crosses that share. They are a thin slab's, which may be surface states, and aren't the bulk's ionisation energy or electron affinity.", "edges": {"r²SCAN+rVV10": {"before": {"whole_slab": [-6.13, -5.42], "upper_half": [-6.13, -5.42]}, "after": {"whole_slab": [-5.96, -4.96], "upper_half": [-6.38, -4.43]}}, "HSE06": {"before": {"whole_slab": [-6.38, -5.29], "upper_half": [-6.38, -5.29]}, "after": {"whole_slab": [-6.18, -4.8], "upper_half": [-6.6, -3.92]}}}, "rise_of_the_vacuum_level_over_the_held_atoms'_potential": {"r²SCAN+rVV10": -0.38, "RPBE": -0.35, "rev-vdW-DF2": -0.31, "HSE06": -0.4}}, "other_structures": {"others_that_r²SCAN+rVV10_relaxed_to_within_0.01_to_0.2_eV_a_cell": 0}, "structure": {"about": "Relaxed in r²SCAN+rVV10, in Cartesian Å, and without its 27 deepest atoms.", "cell": [[12.0, 0.0, 0.0], [-6.0, 10.392, 0.0], [0.0, 0.0, 30.0]], "added": ["O 2.57 4.04 16.05", "O 4.37 6.19 15.60", "O 2.44 1.88 14.21", "O 4.52 3.84 13.97", "O 2.66 5.93 13.41", "O -0.04 1.17 13.18", "O 4.74 9.02 12.99", "O 5.50 6.31 12.93", "O 0.93 3.78 12.62", "O 1.39 8.77 12.13", "O 2.18 1.51 11.39", "O 0.88 6.22 11.21", "O -1.34 8.04 11.20", "O 7.99 3.83 11.11", "O -1.70 5.23 11.11", "O 6.78 0.85 11.07", "O 3.11 4.47 11.00", "O 3.66 7.42 10.98", "O 10.53 2.44 10.89", "O 3.33 10.22 10.76", "O 4.96 2.73 10.33", "O -3.91 9.21 10.24", "O 5.78 5.37 10.20", "O 8.04 6.70 10.15", "O -0.04 0.17 10.14", "O 4.20 0.07 9.94", "O 1.59 8.41 9.30"], "others": ["Cl 4.10 5.27 18.58", "Cl 1.53 6.87 16.89", "Ge 3.17 5.56 16.71", "Cl 4.72 1.74 16.37", "Cl 5.25 10.13 15.89", "Ge 3.53 2.91 15.09", "Cl 8.04 0.80 14.01", "Ge 4.30 5.58 13.95", "Cl -0.76 6.66 13.90", "Ge 5.88 9.97 13.90", "Cl 9.71 3.60 13.77", "Cl -4.24 8.96 13.73", "Cl -1.18 10.28 13.38", "Ge 1.39 2.11 12.83", "Ge 0.76 10.35 12.57", "Ge 1.93 5.12 12.05", "Ge 5.18 7.70 11.88", "Ge -0.75 6.52 11.79", "Ge 9.64 3.71 11.68", "Ge 2.48 8.69 10.77", "Ge 6.74 7.93 10.03", "Ge 1.69 0.64 9.96", "Ge 10.37 0.96 9.94", "Ge 7.50 5.00 9.89", "Ge 5.59 1.18 9.84", "Ge 4.39 4.31 9.84", "Ge -2.14 8.71 9.81", "Ge 0.01 4.60 8.15", "Ge 6.03 8.06 7.64", "Ge 1.98 8.08 7.57", "Ge 1.98 1.17 7.56", "Ge 10.08 1.19 7.54", "Ge 8.01 4.63 7.54", "Ge 6.05 1.14 7.49", "Ge 3.94 4.63 7.49", "Ge -2.00 8.03 7.48", "Ge -1.86 5.66 6.84", "Ge 1.84 5.71 6.84", "Ge 4.02 9.24 6.84", "Ge 0.03 2.48 6.80", "Ge 8.04 2.32 6.80", "Ge 4.02 2.30 6.78", "Ge 5.99 5.76 6.77", "Ge -4.00 9.24 6.77", "Ge 0.01 9.22 6.75"]}, "run_times": ["r²SCAN+rVV10 relaxation of the starting surface in our DFT code, with other functionals' single points (72 atoms): 1,646 s on 16 vCPUs (AMD EPYC 9755).", "r²SCAN+rVV10 relaxations of a gas in our DFT code, with other functionals' single points, 7 runs (1 to 3 atoms): 29 to 800 s each on 8 vCPUs (AMD EPYC).", "relaxations with the treatment undone, on the learned potential PET-MAD-S (1.6): 24 s on 16 vCPUs (Intel Xeon 6975P-C).", "r²SCAN+rVV10 relaxations of the surfaces that products leave behind, in our DFT code, with other functionals' single points (70 atoms): 3,353 s on 16 vCPUs (AMD EPYC).", "HSE06 single points in our DFT code, from r²SCAN+rVV10's states, 2 runs (70 to 99 atoms): 119 to 170 s each on one H100.", "basin hopping on the learned potentials PET-MAD-XS and PET-MAD-S (1.6), 3 runs (99 atoms): 2,248 to 4,023 s each on 16 vCPUs (AMD EPYC).", "random changes to structures, with no calculation: 6 s on 4 vCPUs (AMD EPYC).", "relaxations with a learned potential, and not DFT, 2 runs (99 atoms): 5 to 20 s each on one shared H100.", "r²SCAN+rVV10 relaxations of a coverage's candidates in our DFT code, with other functionals' single points (99 atoms): 3,995 s on 32 vCPUs (Intel Xeon 6975P-C).", "r²SCAN+rVV10 relaxations of the surfaces that products leave behind, in our DFT code, with other functionals' single points (97 atoms): 3,042 s on 32 vCPUs (AMD EPYC 9755).", "a look for atoms to remove, on the learned potential PET-MAD-S (1.6): 81 s on 32 vCPUs (AMD EPYC 9755)."]}